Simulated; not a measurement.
{"formula": "AlN", "space_group": "F-43m", "property": "the optical frequencies, with the atoms that move in each", "method": {"name": "lattice dynamics at Γ, starting from the crystal as relaxed in PBE+D3", "program": "our DFT code", "run_in": "PBE+D3", "as_run": ["Our DFT code calculated the vibrations at Γ by perturbation theory in PBE+D3, for the relaxed crystal."], "in_general": "The harmonic frequencies at the zone centre of the primitive cell are calculated in the ground state's own method and magnetic order, for a metal or an insulator. They leave out the longitudinal shift, anharmonicity and the rest of the zone, so they can't show that a crystal is stable. Against 15 or more crystals' measurements, r²SCAN's and HSE06's highest frequency was typically 2 or 3% off, more if soft. Our DFT code gives the force constants, or VASP the forces on displaced atoms, from which our own scripts take them. The scripts impose the crystal's symmetry and the acoustic sum rule, and find the modes."}, "notes": ["Our DFT code calculated the vibrations at Γ by perturbation theory in PBE+D3, for the relaxed crystal."], "structure": {"cell": {"a": 4.372}, "sites": [["Al", "4a", 0, 0, 0], ["N", "4c", 0.25, 0.25, 0.25]], "relaxed_in": "PBE+D3", "starting_structure": "a calculated one from the Materials Cloud three-dimensional crystals database, as copied in the data set Massive Atomic Diversity"}, "values": {"lowest_optical_vibration_at_Γ_in_cm⁻¹": 654, "highest_vibration_at_Γ_without_the_longitudinal_shift_in_cm⁻¹": 654}, "notes_on_the_results": {"notes": ["Optical vibrations at Γ in cm⁻¹: 654 (×3). Its kinetic energy is 66% N and 34% Al. In a polar crystal these are the transverse frequencies.", "Each element's frequency in cm⁻¹, if one of its atoms moved in every primitive cell, all in step, with the other atoms held, as a root mean square over sites and directions: Al 383 and N 531. That leaves out the forces between an atom and its own copies, the nearest 3.1 Å away, so an atom that moved alone could be far faster. The root mean square of all the frequencies at Γ, with the three acoustic ones as zero, is 463 cm⁻¹."]}, "run_times": {"this_calculation": ["Our DFT code, PBE+D3 DFPT Γ-point phonons with their ground state (2 atoms, 432 k-points): 3 s on 4 vCPUs (AMD EPYC)."]}}